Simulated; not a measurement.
{"formula": "K7O2I3", "space_group": "Cmmm", "property": "Bader charges", "method": {"name": "r²SCAN+rVV10, with Bader's analysis of the density", "program": "our DFT code", "known_error": "In our tests on over 100 crystals, our DFT code's and VASP's mean charges of an element differed by 0.01 e in the median, and by about 0.3 e at most, in perchlorates, where our DFT code's match a calculation with all the electrons."}, "notes": ["A Bader charge is not an oxidation state: in a salt it's usually smaller, and in an alloy it also counts how the atoms share the space.", "Our own script averages the atoms' charges, and gives any maximum of the density on a bond between two like atoms of a non-metal or metalloid to those atoms.", "The values leave out spin–orbit coupling.", "The remaining notes are on the crystal's structure and ground state.", "The gap in r²SCAN+rVV10 is typically 20 to 30% too narrow, by our tests."], "caution": "The crystal's structure or ground state is in some doubt; see the notes after the results.", "values": {"mean_charges_e": {"K": 0.79, "O": -1.52, "I": -0.83}, "mean_basin_volumes_Å3": {"K": 22.2, "O": 21.1, "I": 58.1}}, "structure": {"cell": {"a": 5.296, "b": 27.196, "c": 5.172}, "sites": [["K", "2a", 0, 0, 0], ["K", "4i", 0, 0.1901, 0], ["K", "4i", 0, 0.4042, 0], ["K", "4j", 0, 0.0962, 0.5], ["O", "4i", 0, 0.0974, 0], ["I", "2c", 0.5, 0, 0.5], ["I", "4j", 0, 0.3121, 0.5]], "relaxed_in": "r²SCAN+rVV10", "starting_structure": "a calculated one from the Alexandria database"}, "ground_state": {"method": "r²SCAN+rVV10", "program": "our DFT code", "energy_above_hull_meV_per_atom": 14, "magnetic_order": "none"}, "notes_on_the_results": {"notes": ["The remaining notes are on the crystal's structure and ground state.", "The crystal's strongest bonds, judged by their lengths, formed layers before its relaxation, and now form a three-dimensional network."]}, "run_times": {"this_property": ["Our DFT code, r²SCAN+rVV10 single point with Bader charges (12 atoms, 100 k-points): 36 s on 4 vCPUs (Intel Xeon)."]}}